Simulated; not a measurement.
{"formula": "AcFeCoSi2", "space_group": "I-4m2", "property": "relaxed structure and formation energy", "method": {"name": "r²SCAN", "program": "dft", "known_error": "On magnetic metals in our tests, it missed measured formation enthalpies by 0.08 eV per atom and volumes by 2% on average."}, "notes": ["A learned potential took the relaxation's first steps, and DFT finished it. No distortion of lower symmetry was looked for, except any that an order of spins or orbitals brings, so the crystal may be unstable against one.", "The values with spin–orbit coupling rest on a further run, with no atom moved and the spins started along c. All the others leave it out.", "The hull is built from a list of measured and predicted phases of these elements, in the same method. Most of those were relaxed by a learned potential and then loosely by DFT, which in a few left the potential's cell as it was.", "In our tests the cohesive energies of 22 transition metals missed by 0.4 eV per atom on average, and a compound carries its elements' errors in proportion.", "The states at the Fermi level are averaged over about 0.1 eV.", "Our list of phases has no other structure of this formula, so none was compared.", "r²SCAN puts the magnetic metals Cr, Fe and Co too low in energy beside many of their compounds, so one that has been made can seem unstable, most of all where that element is among its competing phases. In our tests, the formation energies of CoSb, Co₂P, Zr₂Co, HfCo₂, FeGe, FeSi and Cr₃Si lay about 0.1 to 0.2 eV per atom above measured ones, but those of Pt's alloys with Cr or Fe (CrPt₃, FePt, FePt₃ and Fe₃Pt) lay about as far below.", "Actinium has no stable isotope, so this crystal is radioactive.", "r²SCAN can give a metal moments that are too large, or that the real one lacks, and can choose the wrong order."], "caution": "Some of these results are doubtful; see the notes after them.", "structure": {"cell": {"a": 4.107, "c": 10.627}, "sites": [["Ac", "2a", 0, 0, 0], ["Fe", "2c", 0, 0.5, 0.25], ["Co", "2d", 0, 0.5, 0.75], ["Si", "4e", 0, 0, 0.3489]], "relaxed_in": "r²SCAN", "before_relaxation": {"source": "a calculated one from the Alexandria database", "space_group": "I-4m2", "cell": {"a": 4.038, "c": 10.644}, "sites": [["Ac", "2a", 0, 0, 0], ["Fe", "2c", 0, 0.5, 0.25], ["Co", "2d", 0, 0.5, 0.75], ["Si", "4e", 0, 0, 0.3501]]}}, "values": {"formation_energy_eV_per_atom": -0.464, "energy_above_hull_meV_per_atom": 47, "cohesive_energy_eV_per_atom": 4.91, "band_gap_eV": 0.0, "states_at_fermi_level_per_eV_per_atom": 0.54, "unenhanced_sommerfeld_coefficient_mJ_per_K2_per_mol_of_atoms": 1.28, "density_g_per_cm3": 7.38, "volume_Å3_per_atom": 17.92, "magnetic_order": "antiferromagnetic", "kind_of_order_is_decided_in_this_method": true, "net_moment_μB_per_formula_unit": 0.0, "formation_energy_with_spin_orbit_eV_per_atom": -0.468, "band_gap_with_spin_orbit_eV": 0.0, "states_at_fermi_level_with_spin_orbit_per_eV_per_atom": 0.54, "dimensions_of_bonding": 3, "is_polar": false, "nearest_neighbours_Å": {"Co–Si": 2.31, "Fe–Si": 2.31, "Ac–Si": 3.32}, "neighbours": {"Ac": "10 Si (8 at 3.32 and 2 at 3.71 Å), 4 Fe at 3.36 Å, 4 Co at 3.36 Å and 4 Ac at 4.11 Å", "Fe": "4 Si at 2.31 Å, 4 Co at 2.90 Å and 4 Ac at 3.36 Å", "Co": "4 Si at 2.31 Å, 4 Fe at 2.90 Å and 4 Ac at 3.36 Å", "Si": "2 Fe at 2.31 Å, 2 Co at 2.31 Å, 1 Si at 3.21 Å and 4 Ac at 3.32 Å [1 more Ac at 3.71 Å]"}, "lowest_mixture_of_other_formulas": [{"formula": "Ac2CoSi3", "space_group": "P6/mmm", "share_of_atoms": 0.6, "formation_energy_eV_per_atom": -0.633, "structure_is_by_analogy": true}, {"formula": "Fe3Co3Si2", "space_group": "R3m", "share_of_atoms": 0.267, "formation_energy_eV_per_atom": -0.383, "structure_is_from": "the Materials Project"}, {"formula": "Fe3Si", "space_group": "Pm-3n", "share_of_atoms": 0.133, "formation_energy_eV_per_atom": -0.217, "structure_is_from": "our own calculations"}], "energy_above_that_mixture_meV_per_atom": 47}, "notes_on_the_results": {"notes": ["The formation energy is relative to fcc Ac, ferromagnetic bcc Fe, ferromagnetic fcc Co (lower in r²SCAN than its usual form) and diamond Si.", "The Fe₃Si in the mixture lies 15 meV per atom below a measured form, which is in space group Fm-3m (COD 9015475).", "The relaxed crystal is itself among the listed phases, one built by analogy with a form of NdFeCoSi₂.", "In its magnetic order, a distortion strains the crystal by up to 0.2%, which is averaged out in the structure that is given."]}, "run_times": {"relaxation_and_ground_state": ["The learned potential PET-OMat, first guess at the structure, which DFT may not use (5 atoms): 12 s on 4 vCPUs (AMD EPYC).", "r²SCAN single point, 23 runs: from 24 s (5 atoms, 512 k-points, light settings) to 7.5 min (10 atoms, 256 k-points, spin-polarised, light settings) on 4 vCPUs (Intel Xeon), summing to 50 min.", "r²SCAN single point, 8 runs (spin-polarised): from 29 s (10 atoms, 576 k-points) to 14 min (20 atoms, 128 k-points, light settings) on 16 vCPUs (Intel Xeon), summing to 21 min.", "r²SCAN relaxation, 2 runs (5 atoms, 512 k-points): 2.0 min (5 steps) and 6.7 min (spin-polarised, 7 steps) on 4 vCPUs (Intel Xeon).", "r²SCAN relaxation, 3 runs (spin-polarised): from 4.0 min (10 atoms, 200 k-points, 10 steps) to 8.5 min (10 atoms, 240 k-points, 9 steps) on 16 vCPUs (Intel Xeon), summing to 18 min.", "r²SCAN relaxation, with its SCF unconverged (10 atoms, 240 k-points, spin-polarised, 2 steps): 3.6 min on 16 vCPUs (Intel Xeon).", "r²SCAN relaxation, with its SCF unconverged (5 atoms, 400 k-points, spin-polarised, 4 steps): 10 min on 4 vCPUs (Intel Xeon).", "r²SCAN single point with band energies (10 atoms, 576 k-points, bands at 207 k-points, spin-polarised): 2.0 min on 16 vCPUs (Intel Xeon).", "r²SCAN single point with density of states (10 atoms, 5×5×5 k-mesh, 10×10×10 k-mesh for the density of states, spin-polarised): 32 s on 16 vCPUs (Intel Xeon).", "r²SCAN+SOC single point with density of states (10 atoms, 5×5×5 k-mesh, 10×10×10 k-mesh for the density of states): 5.4 min on 16 vCPUs (Intel Xeon).", "Together these used 18 vCPU-hours."]}}